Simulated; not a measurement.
{"step": "CNH* → NH* + C*", "face": "C54-TiSi₂(111)", "about": "Part of a network of reactions for the thermal atomic layer deposition of TiSi2 on itself. The slab was cut from the crystal at rev-vdW-DF2's lattice (a = 4.805, b = 8.267, c = 8.541 Å), and is 6.9 Å thick, with its lowest 42% of atoms held and Si outermost. In rev-vdW-DF2 it had the lowest surface energy of 26 endings of 9 low-index faces that aren't polar, each in its smallest cell, at chemical potentials midway between those of the film's equilibria with its two neighbouring solids. In rev-vdW-DF2's tests of this slab with Cl, CO and an adatom, a finer k-mesh than the energies' moved an energy of adsorption by up to 0.01 eV (1.1%), a wider cell (where the site was the same) by 0.006 eV (0.5%), and more held layers by 0.04 eV (3.5%), where the percentages are of those energies' mean size. The film is taken to be this form of the crystal, though it may grow in another, or be amorphous.", "method": "Plane-wave PAW DFT in our DFT code. rev-vdW-DF2 made the structures and vibrations, from starts that learned potentials proposed, and r²SCAN+rVV10, optB88-vdW and RPBE are single points on those structures. optB88-vdW is close kin to rev-vdW-DF2, so their agreement shows little, and RPBE has no dispersion, so it binds large fragments too weakly. A star marks what is adsorbed. Each fragment is alone in its cell on a clean face, where a film that grows is crowded and rough. Energies are electronic, with no zero-point energy unless they say so. The slab is Ti24Si48, with its lowest 30 atoms held, in a cell of 1.36 nm² by 22.5 Å, with a dipole correction. Its k-mesh is 2×2 shifted for structures and 3×3 for energies, which are extrapolated from a Gaussian smearing of 0.2 eV. Each energy had a search for lower electronic states. rev-vdW-DF2's also tested for a magnet, and the other methods have spin only where it found one. Wavenumbers are with the slab held still, so by the reduced mass the stretch of a bond to one of its atoms is too low, by up to about half where that atom is much the lighter. Reactants and products are each at their lowest found, and apart, from runs that aren't among those timed here. Atoms count as bonded within 1.22 times the sum of their covalent radii plus 0.1 Å, and hollows of different stacking aren't told apart.", "search": "The learned potential PET-MAD began 18 scans and 40 guesses with the bonds half made, and refined the lowest, which it also tried at 24 other places. Another learned potential climbed from 32 copies of the lowest tops. DFT tried 2 of the lowest paths, and a lower one may exist. Moves between sites and conformers are taken to be faster than the step. One calculator jumped between all these structures, which is the likely cause of any warning on its trajectory's energy.", "known_errors": ["Against 15 barriers of small molecules on Ru, Rh, Ir and NiAl, derived from measurements (three are those of functionals that match molecular beams, one of them RPBE), the mean absolute error was 0.41 eV (46% of the mean size) in rev-vdW-DF2, 0.50 (55%) in r²SCAN+rVV10, 0.35 (39%) in optB88-vdW and 0.16 (18%) in RPBE. On average rev-vdW-DF2 put the 7 from the gas 0.56 eV (77%) too low, the 5 splittings on the surface 0.29 eV (31%) too low and the 3 recombinations 0.28 eV (22%) too high. In rev-vdW-DF2, 29 differences between them of over 0.2 eV (0.87 on average) were 58% off, and 86% had the right sign. So rev-vdW-DF2 missed our pass mark (0.2 eV and 25%, with differences under 50% off and 85% right in sign). RPBE met it. Trends between faces are barely tested. No measured case had a halogen, a precursor or a large ligand, or was on Mo or a silicide.", "A random 162 steps were searched again on PET-MAD alone, about three times as hard and from another seed. In rev-vdW-DF2 its top was over 0.1 eV lower (about 14% of a typical barrier) in 24, and that much higher in 11. Only 10 of the lower ones were converged saddles that lead to the products, and those were at most 0.5 eV lower.", "As a test of the program alone, VASP made r²SCAN+rVV10 single points on the same structures for 1099 steps of smaller fragments without spin. Its barriers differed from our DFT code's by a mean 0.004 eV (0.6% of their mean size), and by at most 0.03."], "outcome": "The top is a saddle that was converged on DFT's forces, with a negative curvature along its mode. DFT relaxations from its two sides gave the structures before and after it. Those could stop at 0.05 eV/Å, so either may be a shelf and no true minimum.", "top_above_the_reactants_eV": {"rev-vdW-DF2": 0.62, "r²SCAN+rVV10": 0.57, "optB88-vdW": 0.57, "RPBE": 0.57, "range": "0.05 eV, 9% of their mean size (0.05 eV without RPBE)"}, "reaction_energy_eV": {"rev-vdW-DF2": -1.07, "r²SCAN+rVV10": -1.14, "optB88-vdW": -1.11, "RPBE": -1.04, "range": "0.10 eV, 9% of their mean size (0.07 eV without RPBE)", "signs": "agree"}, "rates": {"about": "By transition-state theory, at kT/h over the highest in free energy of the top and the two sides, with no tunnelling, diffusion or count of equivalent paths. Where two fragments meet, a constant is per site, and is to be multiplied by both coverages. The adsorbate's atoms vibrate harmonically on a rigid slab, with imaginary modes and those under 50 cm⁻¹ raised to that, which understates the entropy of what is loosely bound.", "°C": [200, 300, 400], "forward": {"rev-vdW-DF2_zero_point_change_to_the_top_eV": -0.07, "rev-vdW-DF2_prefactor_over_the_top_at_300_°C_per_s": "1.3e+13", "log10_rate_constant_per_s": {"rev-vdW-DF2": [7.3, 8.3, 9.1], "r²SCAN+rVV10": [7.7, 8.7, 9.4], "optB88-vdW": [7.7, 8.7, 9.4], "RPBE": [7.8, 8.8, 9.5], "range": [0.5, 0.5, 0.4], "range_without_RPBE": [0.4, 0.4, 0.3]}}, "backward": {"rev-vdW-DF2_zero_point_change_to_the_top_eV": -0.04, "rev-vdW-DF2_prefactor_over_the_top_at_300_°C_per_s": "1.3e+13", "log10_rate_constant_per_s": {"rev-vdW-DF2": [-4.4, -1.3, 0.9], "r²SCAN+rVV10": [-4.7, -1.5, 0.7], "optB88-vdW": [-4.4, -1.3, 0.9], "RPBE": [-3.6, -0.6, 1.4], "range": [1.1, 0.9, 0.7], "range_without_RPBE": [0.3, 0.2, 0.2]}}}, "in_rev-vdW-DF2": {"apart": {"CNH*": "C to 2 Si and 2 Ti; N to 1 Si and 1 Ti", "C*": "C to 3 Si and 2 Ti", "NH*": "N to 2 Si and 1 Ti"}, "along_the_path": {"before": {"eV_against_the_top_on_the_structures_mesh": -0.37, "parting_C1–N2_Å": 1.48, "bonded": "C to 2 Si and 2 Ti; N to 1 Si and 1 Ti"}, "top": {"eV_against_the_top_on_the_structures_mesh": 0.0, "parting_C1–N2_Å": 1.97, "bonded": "C to 2 Si and 2 Ti; N to 1 Si and 1 Ti"}, "after": {"eV_against_the_top_on_the_structures_mesh": -0.98, "parting_C1–N2_Å": 2.73, "bonded": "C to 2 Si and 2 Ti; N to 1 Si and 2 Ti"}}, "at_the_top": {"bonds_to_the_slab_Å": {"C1–Si(s)": [1.81, 1.85], "C1–Ti(s)": [2.29, 2.31], "N2–Si(s)": [1.8], "N2–Ti(s)": [2.0]}, "own_bonds_Å": {"N2–H3": 1.02}, "bader_charge_e": -2.74, "bader_charges_e": {"C1": -1.78, "N2": -1.35, "H3": 0.39}, "work_function_eV": {"clean": 4.68, "with_it": 4.47}, "d_band_centre_of_the_bonded_atoms_when_clean_eV": 1.08, "largest_move_of_a_slab_atom_Å": 0.97, "wavenumbers_cm-1": "313i 227 334 446 523 654 825 859 3403", "structure_Å": "C1 0.00 0.00 0.20; N2 -1.43 1.25 0.71; H3 -1.30 1.57 1.68; Ti(s) -0.30 -1.05 -1.81; Ti(s) -0.52 1.95 -0.93; Si(s) 1.57 0.49 -0.55; Si(s) -1.78 -0.48 0.37"}}, "notes_on_the_results": {"doubts": ["CNH* moves an atom of the slab by 0.96 Å, so it doesn't simply lie on the face as that was cut.", "C* moves an atom of the slab by 1.31 Å, so it doesn't simply lie on the face as that was cut.", "The top moves an atom of the slab by 0.97 Å, so it doesn't simply lie on the face as that was cut."]}, "run_times": ["a search for a fragment's poses with the learned potential PET-MAD (75 atoms): 228 s on 16 vCPUs (AMD EPYC).", "a search for a step's saddles with the learned potential PET-MAD (75 atoms): 705 s on 16 vCPUs (AMD EPYC).", "rev-vdW-DF2 search for a saddle and its ends in our DFT code, with the learned potential PET-MAD choosing the steps (75 atoms): 584 s on 16 vCPUs (AMD EPYC).", "rev-vdW-DF2 relaxation of a slab in our DFT code (72 atoms): 25 s on 16 vCPUs (AMD EPYC).", "rev-vdW-DF2 single point on a slab in our DFT code, with a search for lower electronic states, 3 runs (72 to 75 atoms): 15 to 285 s each on 16 vCPUs (AMD EPYC).", "r²SCAN+rVV10 single point on a slab in our DFT code, with a search for lower electronic states, 2 runs (72 to 75 atoms): 68 to 166 s each on 16 vCPUs (AMD EPYC).", "optB88-vdW single point on a slab in our DFT code, with a search for lower electronic states, 2 runs (72 to 75 atoms): 23 to 57 s each on 16 vCPUs (AMD EPYC).", "RPBE single point on a slab in our DFT code, with a search for lower electronic states, 2 runs (72 to 75 atoms): 31 to 39 s each on 16 vCPUs (AMD EPYC).", "searches for saddles and their ends with a learned potential, and not DFT (75 atoms): 23 s on one shared H100.", "rev-vdW-DF2 force constants of an adsorbate by finite differences in our DFT code (75 atoms): 248 s on 16 vCPUs (AMD EPYC)."]}